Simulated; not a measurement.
{"formula": "Ca2CoF6", "space_group": "P2_1/c", "property": "band gap and magnetic moments under pressure", "method": {"name": "r²SCAN+U (U = 2.3 eV on Co), from cells of slightly less and more volume with the shape and atoms relaxed, at 0 K", "program": "dft", "known_error": "In our tests of r²SCAN on nine mostly stiff crystals without moments, the gap's dE/d ln V was on average 1.0 eV from the measured one and its dE/dP 7 meV per GPa, though a soft crystal's error per GPa can be many times that, and those tests say nothing of a magnet's slopes."}, "notes": ["The remaining notes are on the crystal's structure and ground state.", "In our tests on five chlorides and bromides, the gap in r²SCAN with a U was up to 1.5 eV too narrow. We have tested no fluoride, whose gap may be several eV too narrow.", "r²SCAN+U can choose the wrong magnetic order, or give one to a crystal that really has none."], "caution": "Some of these results are doubtful; see the notes after them.", "structure": {"cell": {"a": 5.475, "b": 5.779, "c": 8.929, "beta": 118.87}, "sites": [["Ca", "4e", 0.3101, 0.0899, 0.7668], ["Co", "2a", 0, 0, 0], ["F", "4e", 0.0595, 0.085, 0.231], ["F", "4e", 0.2628, 0.7192, 0.0972], ["F", "4e", 0.3577, 0.1741, 0.056]], "relaxed_in": "r²SCAN+U (U = 2.3 eV on Co)", "starting_structure": "a calculated one from the Alexandria database"}, "values": {"gap_slope_with_pressure_meV_per_GPa": -22.5, "gap_slope_with_log_volume_eV": 0.76, "least_direct_gap_slope_with_log_volume_eV": 0.76, "log_moment_slope_with_log_volume": -0.02, "hydrostatic_bulk_modulus_GPa": 33.8}, "ground_state": {"method": "r²SCAN+U", "program": "dft", "energy_above_hull_meV_per_atom": 81, "band_gap_eV": 3.91, "magnetic_order": "ferromagnetic", "kind_of_order_is_decided_in_this_method": false}, "notes_on_the_results": {"notes": ["With 2% less and more volume (steps of 0.02 in ln V), and the shape and atoms relaxed, in the same magnetic order, the pressure changes by +0.66 and −0.69 GPa, which is a bulk modulus of 33.8 GPa. Each 1% of volume changes a by 0.46%, b by −0.10% and c by 0.48%, and the angles too.", "The r²SCAN+U gap changes by −15 meV when squeezed and by +15 meV when stretched, so dE/d ln V is 0.76 eV and dE/dP is −22.5 meV per GPa.", "The gap stays direct, so the least direct gap has nearly the same slope.", "The integral of the spin density's size, which is 0.34 μB per atom, changes by +0.03% when squeezed and by −0.03% when stretched, so d ln m/d ln V is −0.02. The net moment doesn't change.", "A slope of under 1 eV in the volume is within the method's error, so even its sign is unsure.", "The remaining notes are on the crystal's structure and ground state.", "The magnetic order is undecided, since the lowest states are too close to rank with confidence."]}, "run_times": {"this_property": ["r²SCAN+U relaxation in a fixed cell, 9 runs (18 atoms, 168 k-points, spin-polarised): from 22 s (2 steps) to 1.7 min (4 steps) on 16 vCPUs, summing to 6.4 min.", "r²SCAN+U single point with band energies, 3 runs (18 atoms, 168 k-points, spin-polarised): from 18 s (bands at 61 k-points) to 49 s (bands at 46 k-points) on 16 vCPUs, summing to 1.7 min.", "Together these used 2.2 vCPU-hours."]}}